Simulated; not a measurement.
{"formula": "Sc2O2S", "space_group": "P6_3/mmc", "property": "point defect", "of": {"defect": "S vacancy"}, "method": {"name": "DD-RSH-CAM supercell at one k-point, with the atoms held where r²SCAN left them after a search in PBEsol, and corrected for its size", "program": "VASP 6.6.1, with our DFT code for the band gap and the permittivities, and pydefect 0.10.1 for the correction", "known_error": "Seven anion vacancies' levels were 0.2 eV from measured ones on average."}, "notes": ["Charges from +2 to 0 were calculated, in a supercell of 90 atoms whose images lie 10.6 Å apart. There, at one mean-value k-point, away from Γ, VASP relaxed five defect structures with PBEsol, and then, with r²SCAN, the best at each charge that the defect held. A relaxation stops, often at its first step in the second functional, once it is predicted to gain under 4 meV more in the first or 8 meV in the second, and that gain is counted. One that runs out of steps may have up to 50 meV left. The size correction (after Kumagai and Oba) uses a static permittivity of 15.2 to 19.6 by axis.", "In our tests on nine oxides of Zn, Cd or main-group metals, DD-RSH-CAM's gap was always wider than the measured one, by 0.7 eV on average. So this gap may be too wide, and levels may lie nearer one edge or both than is given.", "The remaining notes are on the crystal's structure and ground state.", "The gap in r²SCAN is typically 20 to 30% too narrow, by our tests."], "caution": "Some of these results are doubtful; see the notes after them.", "structure": {"cell": {"a": 3.528, "c": 12.543}, "sites": [["Sc", "4f", "1/3", "2/3", 0.1065], ["O", "4f", "1/3", "2/3", 0.5652], ["S", "2b", 0, 0, 0.25]], "relaxed_in": "r²SCAN", "starting_structure": "a measured one from the Crystallography Open Database"}, "values": {"host_band_gap_eV": 3.8, "stable_charges": [2, 1, 0], "further_charges_may_be_stable": true, "transition_levels": [{"charges": "+2/+1", "above_valence_band_eV": 2.07, "below_conduction_band_eV": 1.74}, {"charges": "+1/0", "above_valence_band_eV": 2.75, "below_conduction_band_eV": 1.06}]}, "ground_state": {"method": "r²SCAN", "program": "our DFT code", "energy_above_hull_meV_per_atom": 0, "magnetic_order": "none"}, "notes_on_the_results": {"notes": ["VASP then ran DD-RSH-CAM on three of the defect's structures and on the perfect cell, with the atoms held. Those are the states that were stable in r²SCAN or might become so, and the hybrid hasn't tested any other charge. The valence-band top is the perfect cell's highest level, moved by r²SCAN's step from its k-point to the true top, and the gap of 3.8 eV is DD-RSH-CAM's by our DFT code. DD-RSH-CAM's share of exact exchange falls from 100% at short range to 17% at long range, which is the inverse of the crystal's electronic permittivity, and is half way between at 0.3 Å.", "As the Fermi level rises through the gap, the defect's charge goes from +2 to +1, then 0. (+2/+1) lies 2.07 eV above the valence-band top and 1.74 eV below the conduction-band bottom. (+1/0) lies 2.75 eV above the valence-band top and 1.06 eV below the conduction-band bottom. No negative state was found to be stable in the gap.", "Counting from the valence-band top, the study from r²SCAN's energies, in HSE06's gap of 3.2 eV, has (+2/+1) at 1.66 eV; (+1/0) at 2.25 eV. That puts (+2/+1) 1.52 eV and (+1/0) 0.93 eV below HSE06's conduction-band bottom.", "At a charge of +2, its 6 nearest Sc (at first 2.72 Å away) move about 0.15 Å outwards, and its 6 nearest O (at first 3.09 Å away) move about 0.1 Å inwards. At a charge of +1, with one unpaired electron and 76% of the atoms' spin on six Sc, its 6 nearest Sc (at first 2.72 Å away) move about 0.05 Å outwards, and its 6 nearest O (at first 3.09 Å away) move about 0.05 Å inwards. At a charge of 0, its 6 nearest Sc (at first 2.72 Å away) move by under 0.05 Å on average, and its 6 nearest O (at first 3.09 Å away) move about 0.05 Å inwards.", "No run was made at a negative charge, since the search stops where PBEsol shows no level of the defect's own for more electrons, so such a state isn't ruled out."]}, "run_times": {"this_property": ["Our DFT code, r²SCAN DFPT permittivity and Born charges with their ground state (10 atoms, 98 k-points, further k-points of its own for the field's response): 33 s on 4 vCPUs (AMD EPYC).", "Our DFT code, RPA@r²SCAN dielectric matrix at one q-point with its ground state (10 atoms, 9 k-points, 1,214 empty bands, 150 eV screening cutoff): 13 s on 16 vCPUs (AMD EPYC).", "Our DFT code, DD-RSH-CAM single point (10 atoms, 98 k-points): 21 s on 16 vCPUs (AMD EPYC).", "Our DFT code, DD-RSH-CAM's screened stand-in single point with band energies (10 atoms, 98 k-points, bands at 1 k-point): 34 s on 16 vCPUs (AMD EPYC).", "Our DFT code, r²SCAN single point (10 atoms, 98 k-points): 7 s on 4 vCPUs (AMD EPYC).", "Our DFT code, HSE06 single point with band energies (10 atoms, 98 k-points, bands at 1 k-point): 37 s on 16 vCPUs (AMD EPYC).", "Our DFT code, r²SCAN single point with band energies (10 atoms, 192 k-points, bands at 4 k-points): 7 s on 4 vCPUs (AMD EPYC).", "Our DFT code, r²SCAN DFPT Γ-point phonons, permittivity and Born charges with their ground state (10 atoms, 98 k-points, further k-points of its own for the field's response): 21 s on 16 vCPUs (AMD EPYC).", "pydefect, finite-size charge corrections, 7 runs: 2 to 3 s each on 4 vCPUs, summing to 17 s.", "Its runs, timed or not, include those on the perfect crystal, and the semilocal search for the defect's structures."]}}